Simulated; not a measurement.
{"formula": "ScZrSn", "space_group": "P4/nmm", "property": "electric field gradients and quadrupole couplings", "method": {"name": "r²SCAN", "program": "dft", "known_error": "In our tests on 74 crystals, 83 quadrupole couplings of various elements lay typically 10% from the measured ones, and within 25% four times in five, though small ones can be far off."}, "notes": ["The gradients are for atoms at rest. Vzz is the tensor's principal value of largest size. A coupling is the size of eQVzz/h, for the isotope's tabulated quadrupole moment Q (Stone, IAEA, INDC(NDS)-0833, 2021).", "Spin–orbit coupling is left out, which can move the gradients at and beside Sn. In our tests it moved some heavy elements' by next to nothing, and Bi's in Bi₂Se₃ by over half."], "caution": "Some of these results are doubtful; see the notes after them.", "values": {"sites": {"Sc": {"Vzz_1e21_V_per_m2": -2.56, "asymmetry": 0.0, "Vzz_axis": "along c (towards a neighbouring Sn)", "isotope": "45Sc", "quadrupole_coupling_size_MHz": 13.6, "highest_NQR_line_MHz": 2.92}, "Zr": {"Vzz_1e21_V_per_m2": -0.82, "asymmetry": 0.0, "isotope": "91Zr", "quadrupole_coupling_size_MHz": 3.47, "highest_NQR_line_MHz": 1.04}, "Sn": {"Vzz_1e21_V_per_m2": -3.72, "asymmetry": 0.0}}}, "structure": {"origin_choice": 2, "cell": {"a": 4.254, "c": 7.888}, "sites": [["Sc", "2c", 0.25, 0.25, 0.336], ["Zr", "2a", 0.75, 0.25, 0], ["Sn", "2c", 0.25, 0.25, 0.7175]], "relaxed_in": "r²SCAN", "starting_structure": "a calculated one from the Alexandria database"}, "ground_state": {"method": "r²SCAN", "program": "dft", "energy_above_hull_meV_per_atom": 1, "magnetic_order": "none"}, "notes_on_the_results": {"notes": ["At Zr and Sn, a coarser mesh of k-points may change the gradient by up to a quarter, or by 0.04 × 10²¹ V/m² where it is small."]}, "run_times": {"this_property": ["r²SCAN single point with electric field gradients (6 atoms, 2,744 k-points): 11 s on 16 vCPUs (AMD EPYC).", "r²SCAN single point with electric field gradients (6 atoms, 1,280 k-points): 19 s on 4 vCPUs (AMD EPYC).", "Together these used 4.2 vCPU-minutes."]}}